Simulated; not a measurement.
{"formula": "CaLaAgF6", "space_group": "P3", "property": "orbital make-up of the electronic states", "method": {"name": "r²SCAN, with Löwdin's projections of the states", "program": "our DFT code", "known_error": "In our tests on 61 crystals, our DFT code and VASP agreed within 0.05 eV on a centre and 1 point on a share nine times in ten, but another choice of orbitals often changes a share by 10 to 60% of itself, and typically moves a centre by 0.1 eV, or by 0.3 for an early metal's d and 0.7 for a metal's p."}, "notes": ["Our DFT code projects the states on free atoms' orbitals, made orthogonal by Löwdin's method, and our own script averages over energy, so counts and shares are approximate.", "A shell's centre is the mean energy of the middle 80% of its filled states, over all its element's atoms, and its marks are the means around their 10% and 90% points. Its count includes its share of the bonds, so a formally empty shell has one too.", "What a shell has below the lowest energy that is counted, as in the 2s bands of N, O and F, is left out, so its count can be short.", "Energies are from the valence-band top, and states are counted down to −12 eV. A shell may have gaps between its marks, so its centre is a mean and needn't be a level. Weight in a distant band can pull a mark far out, and the centre too.", "The shares of the highest filled and the lowest empty state are means over any states that are degenerate with them. Those within 0.3 eV can differ, since a flatter band nearby can outweigh that state.", "The empty d shell of Ca is projected on for the shares, and not for the counts.", "The d shells of Ca and La are wide enough to take in part of the neighbours' states, so their weight in the filled states can be too high.", "The f shell of La is empty in the free atom, so its count is mixed in from other states, and its weight in the filled states depends much on the projection.", "r²SCAN puts the empty f levels of La too low, so their share of the lowest empty states can be too high.", "The remaining notes are on the crystal's structure and ground state.", "r²SCAN puts Cu's and Ag's filled d levels too high, so such a compound's gap is typically 1 to 2 eV too narrow, and can close."], "caution": "Some of these results are doubtful; see the notes after them.", "structure": {"cell": {"a": 6.218, "c": 3.694}, "sites": [["Ag", "1a", 0, 0, 0], ["Ca", "1b", "1/3", "2/3", 0.398], ["La", "1c", "2/3", "1/3", 0.8902], ["F", "3d", 0.0885, 0.6808, 0.8964], ["F", "3d", 0.3902, 0.0828, 0.3924]], "relaxed_in": "r²SCAN", "starting_structure": "a calculated one, made by putting other elements into a structure from the Materials Project or the Crystallography Open Database and relaxing it with the learned potential PET-OMat"}, "values": {"filled_shells": {"Ag 4d": {"electrons_per_atom": 9.9, "centre_eV": -0.56, "lower_mark_eV": -2.5, "upper_mark_eV": -0.1}, "La 5d": {"electrons_per_atom": 0.9, "centre_eV": -4.05, "lower_mark_eV": -4.6, "upper_mark_eV": -2.8}, "La 4f": {"electrons_per_atom": 0.2, "centre_eV": -3.32, "lower_mark_eV": -4.2, "upper_mark_eV": -2.1}, "F 2p": {"electrons_per_atom": 5.6, "centre_eV": -3.29, "lower_mark_eV": -4.4, "upper_mark_eV": -2.3}}, "shares_within_0.3_eV_of_the_valence_band_top_percent": {"Ag 4d": 80, "F 2p": 18, "the rest": 1}, "shares_within_0.3_eV_of_the_conduction_band_bottom_percent": {"F 2p": 9, "La 4f": 3, "La 5d": 2, "Ag 4d": 1, "the rest": 84}, "shares_of_the_highest_filled_state_percent": {"Ag 4d": 77, "F 2p": 22, "the rest": 1}, "shares_of_the_lowest_empty_state_percent": {"F 2p": 7, "La 4f": 3, "La 5d": 1, "Ag 4d": 1, "the rest": 87}}, "ground_state": {"method": "r²SCAN", "program": "our DFT code", "energy_above_hull_meV_per_atom": 15, "magnetic_order": "none"}, "notes_on_the_results": {"notes": ["The rest of the states lies in shells that aren't named, such as most elements' outer s, or in no orbital, as between the atoms. At the conduction-band bottom it is so large that the named shells are a poor description. Most metals' empty p shells aren't projected on, so their neighbours' counts and shares take in part of that weight."]}, "run_times": {"this_property": ["Our DFT code, r²SCAN single point with density of states, 2 runs (9 atoms, 175 k-points, 1,815-point k-mesh for the density of states): 19 to 20 s each on 16 vCPUs (AMD EPYC).", "Of these, the runs added for the analysis of the shells (methods run: r²SCAN) used 5.1 vCPU-minutes.", "Of these, the runs added for the analysis of the band edges (methods run: r²SCAN) used 5.3 vCPU-minutes.", "A calculation may also rest on runs that weren't added for it."]}}